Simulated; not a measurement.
{"material": "amorphous Hf₆₄Si₂₂Zr₁₄ oxide", "family": "optical oxide films and glasses", "design": {"base": "Hf", "second": "Zr", "second_percent": 14, "third": "Si", "third_percent": 22, "fourth": null, "fourth_percent": 0}, "nominal_atomic_percent": {"Hf": 21.33, "O": 66.67, "Si": 7.33, "Zr": 4.67}, "method": "One cell of this glass, which learned potentials quenched from the melt and DFT then relaxed. One cell's values scatter about the glass's. Springs kept the hot anions from pairing. So fast a quench leaves more disorder than a real glass has, and the composition may really crystallise or unmix. VASP then calculated the cells in r²SCAN+rVV10 at one k-point, without spin. A cell counts as relaxed if no force is over 0.15 eV/Å. A learned potential proposes how the ions follow a strain or a field, and directions in which it slides are pinned. That can leave one cell's modulus a fifth too high. The moduli are Voigt's averages, an upper bound. Neighbours are counted within 1.32 times the cation's usual distance to its three nearest anions, and their means are over the cations. The mean bond length averages each kind of bond's median. The formation energy is from the elements' crystals and molecules, whose runs had their own cutoff and k-meshes, with no correction. The electrons' responses are plain r²SCAN's. The spectrum is of independent electrons on a finer mesh, with the empty bands raised by HSE06's shift. Tauc's line is fitted where α is 30,000 to 200,000 per cm, and no gap is given where it ends well below the cells' lowest transitions. The index is at 633 nm, from ε∞ in a finite field, with that spectrum's dispersion.", "check_against_measurements": {"summary": "Against measurements on dense films and bulk glasses of oxides and oxynitrides, this method's mean error, and its root-mean-square error in a change, were: density 1% low and 5% (45 cases); Young's modulus 18% low and 21% (29 cases); index 1% high and 3% (34 cases); dielectric constant κ 3% low and 37% (76 cases); Tauc gap 13% low and 23% (31 cases, and 1 with no value). Over amorphous materials of all sorts, they were 1% high and 2% for 50 bond lengths, and 1% high and 13% for 53 coordination numbers. No formation energy or thermal conductivity was compared.", "properties": {"density": {"bar": "met", "least_change_taken_as_resolved": "12%"}, "Young's modulus": {"bar": "missed, with an error in a change of 21% (23% among films), against a bar of 11% and 64% for predicting no change", "least_change_taken_as_resolved": "26%"}, "refractive index": {"bar": "missed, with an error in a change of 4.1% among films, against a bar of 3.5% and 19% for predicting no change", "least_change_taken_as_resolved": "7%"}, "dielectric constant κ": {"bar": "missed, with an error in a change of 37% (45% among films), against a bar of 15% and 90% for predicting no change", "least_change_taken_as_resolved": "57%"}, "Tauc gap": {"bar": "missed, with an error in a change of 23%, against a bar of 9% and 39% for predicting no change", "least_change_taken_as_resolved": "26%"}, "mean bond length": {"bar": "missed, with an error in a change of 2.7% among films, against a bar of 2% and 22% for predicting no change", "least_change_taken_as_resolved": "4%"}, "mean coordination number": {"bar": "missed, with an error in a change of 13% (15% among films), against a bar of 10% and 69% for predicting no change", "least_change_taken_as_resolved": "17%"}}}, "atoms_in_the_cell": {"Hf": 21, "O": 66, "Si": 7, "Zr": 5}, "density_g_per_cm3": 7.232, "youngs_modulus_gpa": 127.536, "mean_coordination": 5.909, "mean_bond_length_angstrom": 2.035, "formation_energy_ev_per_atom": -3.512, "static_dielectric_constant": 14.032, "refractive_index": 1.977, "tauc_gap_ev": 5.576, "bulk_modulus_gpa": 108.719, "shear_modulus_gpa": 48.884, "electronic_dielectric_constant": 3.805, "hse06_gap_between_levels_at_gamma_ev": 5.496, "failures": [], "structure_from_the_learned_potential": {"cubic_cell_side_angstrom": 10.794, "positions_angstrom": {"Hf": [[8.412, 9.865, 5.482], [6.14, 6.071, 10.123], [4.931, 10.567, 10.425], [8.823, 0.553, 0.272], [5.732, 7.991, 5.211], [0.133, 7.484, 8.215], [10.487, 2.787, 2.024], [3.084, 7.053, 10.679], [8.103, 6.185, 6.522], [7.623, 3.161, 10.077], [0.838, 6.821, 4.895], [10.358, 4.098, 7.554], [3.627, 9.153, 2.434], [10.669, 5.119, 10.651], [7.512, 9.11, 8.558], [3.663, 8.554, 8.014], [5.144, 3.554, 3.874], [8.193, 3.014, 5.242], [7.216, 8.795, 1.158], [2.842, 1.493, 3.679], [2.446, 1.377, 7.584]], "O": [[8.0, 7.317, 2.386], [4.458, 6.844, 9.205], [3.377, 3.291, 10.127], [0.738, 3.345, 0.298], [10.204, 6.727, 3.586], [6.656, 9.633, 4.241], [10.609, 9.267, 9.331], [5.74, 7.349, 1.02], [9.204, 9.282, 0.7], [5.652, 5.324, 2.958], [6.853, 5.91, 8.2], [5.772, 3.913, 9.201], [8.899, 7.702, 7.787], [7.383, 7.736, 10.105], [10.716, 0.819, 1.171], [6.829, 9.024, 6.686], [8.558, 2.467, 0.996], [7.242, 4.82, 0.542], [5.323, 9.463, 8.769], [10.486, 10.529, 5.951], [7.763, 0.048, 1.891], [8.719, 10.583, 7.562], [7.093, 10.233, 10.318], [4.048, 8.079, 6.197], [9.785, 4.744, 1.668], [4.251, 2.621, 7.73], [0.947, 0.14, 3.484], [2.16, 1.142, 5.59], [8.148, 7.656, 5.043], [2.06, 7.749, 9.008], [2.659, 0.258, 1.734], [3.43, 10.223, 4.107], [0.93, 8.13, 6.465], [3.981, 3.069, 2.32], [9.662, 2.211, 6.63], [1.825, 8.29, 3.989], [9.407, 9.288, 3.772], [5.756, 1.772, 10.298], [5.393, 10.051, 1.711], [6.973, 2.902, 3.244], [8.084, 5.052, 4.53], [7.862, 0.958, 4.965], [4.892, 1.462, 3.934], [8.49, 1.535, 9.405], [6.089, 6.152, 5.875], [8.389, 4.216, 6.928], [3.582, 5.139, 6.787], [9.319, 4.119, 9.382], [3.259, 7.166, 1.976], [1.78, 5.155, 4.866], [5.0, 7.749, 3.355], [2.654, 10.162, 7.286], [3.402, 3.259, 4.957], [4.359, 5.455, 0.735], [0.92, 9.192, 1.144], [3.642, 0.927, 9.351], [1.517, 3.428, 6.946], [3.602, 9.048, 0.146], [0.52, 5.51, 8.706], [10.454, 7.137, 10.592], [0.533, 1.093, 8.176], [1.753, 5.648, 0.475], [1.547, 2.806, 2.696], [6.145, 3.395, 5.745], [10.275, 5.876, 6.448], [9.477, 3.069, 3.694]], "Si": [[10.56, 8.716, 0.05], [4.565, 2.504, 9.364], [2.545, 4.234, 5.938], [8.979, 7.748, 3.6], [10.073, 0.723, 7.212], [1.064, 10.669, 1.887], [4.827, 6.499, 2.123]], "Zr": [[5.425, 4.578, 7.206], [1.673, 9.866, 5.3], [2.674, 3.864, 1.017], [7.972, 4.668, 2.588], [6.574, 0.611, 3.362]]}}, "structure_relaxed_by_dft": {"cubic_cell_side_angstrom": 10.781, "positions_angstrom": {"Hf": [[8.402, 9.848, 5.482], [6.132, 6.068, 10.11], [4.932, 10.552, 10.428], [8.813, 0.547, 0.266], [5.727, 7.979, 5.198], [0.129, 7.47, 8.202], [10.474, 2.783, 2.013], [3.075, 7.048, 10.659], [8.098, 6.176, 6.51], [7.616, 3.162, 10.067], [0.837, 6.82, 4.886], [10.341, 4.083, 7.541], [3.586, 9.124, 2.451], [10.658, 5.114, 10.629], [7.489, 9.101, 8.544], [3.653, 8.543, 8.003], [5.15, 3.541, 3.866], [8.184, 2.998, 5.232], [7.199, 8.783, 1.164], [2.841, 1.503, 3.682], [2.446, 1.379, 7.586]], "O": [[7.977, 7.298, 2.387], [4.454, 6.855, 9.183], [3.363, 3.294, 10.097], [0.74, 3.335, 0.29], [10.193, 6.711, 3.57], [6.659, 9.604, 4.222], [10.577, 9.276, 9.315], [5.731, 7.336, 1.019], [9.188, 9.259, 0.713], [5.635, 5.314, 2.956], [6.857, 5.897, 8.195], [5.764, 3.911, 9.198], [8.888, 7.705, 7.767], [7.365, 7.737, 10.095], [10.703, 0.815, 1.17], [6.811, 8.997, 6.675], [8.547, 2.454, 0.992], [7.252, 4.83, 0.536], [5.306, 9.461, 8.754], [10.472, 10.503, 5.959], [7.754, 0.043, 1.883], [8.695, 10.565, 7.556], [7.08, 10.223, 10.312], [4.036, 8.09, 6.178], [9.782, 4.736, 1.66], [4.266, 2.617, 7.714], [0.951, 0.139, 3.488], [2.158, 1.148, 5.591], [8.137, 7.649, 5.035], [2.045, 7.751, 9.0], [2.659, 0.259, 1.737], [3.434, 10.217, 4.115], [0.942, 8.119, 6.454], [3.971, 3.062, 2.322], [9.652, 2.201, 6.611], [1.838, 8.283, 3.966], [9.408, 9.277, 3.771], [5.749, 1.776, 10.306], [5.378, 10.035, 1.722], [6.974, 2.89, 3.237], [8.077, 5.053, 4.53], [7.843, 0.948, 4.962], [4.884, 1.461, 3.926], [8.468, 1.535, 9.383], [6.076, 6.142, 5.873], [8.378, 4.207, 6.921], [3.578, 5.145, 6.801], [9.316, 4.101, 9.368], [3.242, 7.132, 1.972], [1.785, 5.157, 4.866], [4.982, 7.735, 3.347], [2.639, 10.154, 7.287], [3.411, 3.265, 4.956], [4.36, 5.446, 0.716], [0.92, 9.173, 1.147], [3.646, 0.928, 9.343], [1.523, 3.42, 6.939], [3.595, 9.034, 0.154], [0.518, 5.498, 8.684], [10.435, 7.131, 10.551], [0.529, 1.108, 8.179], [1.745, 5.644, 0.458], [1.542, 2.81, 2.7], [6.146, 3.381, 5.727], [10.266, 5.872, 6.437], [9.466, 3.072, 3.683]], "Si": [[10.542, 8.707, 0.048], [4.564, 2.5, 9.357], [2.55, 4.234, 5.94], [8.97, 7.737, 3.592], [10.058, 0.72, 7.215], [1.059, 10.654, 1.889], [4.815, 6.484, 2.117]], "Zr": [[5.426, 4.566, 7.194], [1.688, 9.86, 5.301], [2.669, 3.86, 1.012], [7.974, 4.669, 2.587], [6.561, 0.602, 3.351]]}}, "run_times": ["melt and quench on the learned potential PET-MAD-S 1.6 (with VASP's single points, to correct its pressure), 6 runs (99 to 102 atoms): 3,001 to 7,332 s each on 4 vCPUs (AMD EPYC, Intel Xeon).", "r²SCAN+rVV10 relaxation in VASP, 6 runs (99 to 102 atoms): 264 to 947 s each on 16 vCPUs (AMD EPYC, Intel Xeon).", "r²SCAN response to a field in VASP, 4 runs (99 to 102 atoms): 1,048 to 2,249 s each on 16 vCPUs (AMD EPYC, Intel Xeon).", "r²SCAN+rVV10 force constants in VASP, 4 runs (99 to 102 atoms): 539 to 825 s each on 16 vCPUs (AMD EPYC, Intel Xeon).", "r²SCAN+rVV10 elastic constants in VASP, 5 runs (99 to 102 atoms): 759 to 1,982 s each on 16 vCPUs (AMD EPYC, Intel Xeon).", "HSE06 levels in VASP, 4 runs (99 to 102 atoms): 199 to 302 s each on 16 vCPUs (AMD EPYC, Intel Xeon).", "r²SCAN optical spectrum in VASP, 4 runs (99 to 102 atoms): 455 to 639 s each on 16 vCPUs (AMD EPYC, Intel Xeon).", "r²SCAN+rVV10 elastic constants in VASP, with no result: 969 s on 16 vCPUs (AMD EPYC)."]}